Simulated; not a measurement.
{"formula": "K2ScHCl6", "space_group": "C2/m", "property": "orbital make-up of the electronic states", "method": {"name": "r²SCAN+rVV10, with Löwdin's projections of the states", "program": "our DFT code", "known_error": "In our tests on 61 crystals, our DFT code and VASP agreed within 0.05 eV on a centre and 1 point on a share nine times in ten, but another choice of orbitals often changes a share by 10 to 60% of itself, and typically moves a centre by 0.1 eV, or by 0.3 for an early metal's d and 0.7 for a metal's p."}, "notes": ["Our DFT code projects the states on free atoms' orbitals, made orthogonal by Löwdin's method, and our own script averages over energy, so counts and shares are approximate.", "A shell's centre is the mean energy of the middle 80% of its filled states, over all its element's atoms, and its marks are the means around their 10% and 90% points. Its count includes its share of the bonds, so a formally empty shell has one too.", "Energies are from the valence-band top, and states are counted down to −12 eV, or −17 for K 3p, Sc 3d and Cl 3p. A shell may have gaps between its marks, so its centre is a mean and needn't be a level. Weight in a distant band can pull a mark far out, and the centre too.", "The shares of the highest filled and the lowest empty state are means over any states that are degenerate with them. Those within 0.3 eV can differ, since a flatter band nearby can outweigh that state.", "The rest of the states lies in shells that aren't named, such as most elements' outer s, or in no orbital, as between the atoms. Most metals' empty p shells aren't projected on, so their neighbours' counts and shares take in part of that weight.", "The d shell of Sc is wide enough to take in part of the neighbours' states, so its weight in the filled states can be too high.", "The remaining notes are on the crystal's structure and ground state.", "The gap of a halide in r²SCAN+rVV10 is typically 25 to 35% too narrow, by our tests."], "structure": {"cell": {"a": 9.184, "b": 11.162, "c": 6.6, "beta": 132.9}, "sites": [["K", "4g", 0, 0.2699, 0], ["Sc", "2c", 0, 0, 0.5], ["H", "2a", 0, 0, 0], ["Cl", "4h", 0, 0.2233, 0.5], ["Cl", "4i", 0.1748, 0, 0.0111], ["Cl", "4i", 0.3187, 0, 0.6344]], "relaxed_in": "r²SCAN+rVV10", "starting_structure": "a calculated one from the Alexandria database"}, "values": {"filled_shells": {"K 3p": {"electrons_per_atom": 6.0, "centre_eV": -11.55, "lower_mark_eV": -11.6, "upper_mark_eV": -11.5}, "Sc 3d": {"electrons_per_atom": 1.5, "centre_eV": null, "lower_mark_eV": null, "upper_mark_eV": -1.0}, "H 1s": {"electrons_per_atom": 0.5, "centre_eV": -5.76, "lower_mark_eV": -5.8, "upper_mark_eV": -5.3}, "Cl 3p": {"electrons_per_atom": 5.5, "centre_eV": -1.46, "lower_mark_eV": -3.1, "upper_mark_eV": -0.4}}, "shares_within_0.3_eV_of_the_valence_band_top_percent": {"Cl 3p": 98, "Sc 3d": 1, "the rest": 1}, "shares_within_0.3_eV_of_the_conduction_band_bottom_percent": {"Sc 3d": 86, "Cl 3p": 9, "H 1s": 1, "the rest": 4}, "shares_of_the_highest_filled_state_percent": {"Cl 3p": 99, "the rest": 1}, "shares_of_the_lowest_empty_state_percent": {"Sc 3d": 87, "Cl 3p": 8, "H 1s": 3, "the rest": 3}}, "ground_state": {"method": "r²SCAN+rVV10", "program": "our DFT code", "energy_above_hull_meV_per_atom": 34, "magnetic_order": "none"}, "notes_on_the_results": {"notes": ["Part of Sc 3d lies far down, among the s bands, which pull its lower mark down to −10.9 eV, and can pull its centre too, which comes out at −2.51 eV, so neither is given as a value.", "The highest energy at which K 3p holds most of the states is −11.44 eV, and the next band begins 5.55 eV above that.", "The remaining notes are on the crystal's structure and ground state.", "The crystal's relaxation began in space group P-1 with 10 atoms in the primitive cell, and ended within 0.03 Å of the higher symmetry of space group C2/m."]}, "run_times": {"this_property": ["Our DFT code, r²SCAN+rVV10 single point with density of states (10 atoms, 5×5×5 k-mesh, 10×10×10 k-mesh for the density of states): 48 s on 16 vCPUs (Intel Xeon)."]}}